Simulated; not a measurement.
{"formula": "BaTiGe3O9", "space_group": "P-6c2", "property": "dielectric response", "method": {"name": "r²SCAN perturbation theory, at 0 K", "program": "dft", "known_error": "In our tests against measurements, in r²SCAN, electronic permittivities under 5, in transition metals' compounds, were typically 10% off (4 crystals), and static ones under 20 were 4% off (85, mostly measured at room temperature)."}, "notes": ["The indices and the reflectance, at normal incidence, hold well below the gap and above the vibrations, and the polarisability is by Clausius and Mossotti's relation. A single permittivity is a mean over directions, and the single index and the reflectance follow from the mean electronic permittivity. The principal indices are listed lowest first, and the birefringence is their spread.", "Tensors have x along a and y in the plane of a and b, and a Born tensor is that of the atom at its site's listed position, with a row for each direction of the field. An element's sites are numbered in the structure's order.", "The listed frequencies are harmonic, at Γ and transverse, with each degenerate set given once. Stability away from Γ wasn't calculated.", "The static permittivity is for a cell that keeps its shape, so it leaves out any part from a piezoelectric strain.", "The remaining notes are on the crystal's structure and ground state.", "In a wide-gap oxide of Ti, V, Nb, Ta, Mo or W, the gap in r²SCAN is typically 0 to 15% below the measured edge of absorption, by our tests."], "structure": {"cell": {"a": 6.825, "c": 10.201}, "sites": [["Ba", "2a", 0, 0, 0], ["Ti", "2c", "1/3", "2/3", 0], ["Ge", "6k", 0.4448, 0.0329, 0.25], ["O", "6k", 0.3929, 0.2634, 0.25], ["O", "12l", 0.1088, 0.4199, 0.1078]], "relaxed_in": "r²SCAN", "starting_structure": "a calculated one from the Materials Project"}, "values": {"static_permittivity": 12.7, "electronic_permittivity": 3.42, "ionic_permittivity": 9.24, "refractive_index": 1.85, "principal_refractive_indices": [1.825, 1.825, 1.897], "birefringence": 0.072, "reflectance_below_the_gap": 0.089, "electronic_polarisability_Å3_per_formula_unit": 21.9, "static_permittivity_tensor": [[11.3, 0, 0], [0, 11.3, 0], [0, 0, 15.4]], "electronic_permittivity_tensor": [[3.33, 0, 0], [0, 3.33, 0], [0, 0, 3.6]], "born_charges_e": [{"site": "Ba", "mean": 2.77, "tensor": [[3.05, 0, 0], [0, 3.05, 0], [0, 0, 2.22]]}, {"site": "Ti", "mean": 5.55, "tensor": [[5.04, 0, 0], [0, 5.04, 0], [0, 0, 6.57]]}, {"site": "Ge", "mean": 3.6, "tensor": [[2.96, -0.16, 0], [0.41, 4.1, 0], [0, 0, 3.75]]}, {"site": "O1", "mean": -1.91, "tensor": [[-1.52, 0.64, 0], [0.47, -2.99, 0], [0, 0, -1.22]]}, {"site": "O2", "mean": -2.23, "tensor": [[-1.73, -0.49, 0.86], [-0.53, -2.24, 0.66], [0.95, 0.83, -2.73]]}], "infrared_active_frequencies_cm-1": [57, 94, 111, 138, 185, 203, 237, 239, 267, 339, 351, 379, 419, 455, 535, 541, 724, 754, 777, 890, 897], "permittivity_that_each_adds": [1.14, 1.6, 0.35, 0.0, 0.1, 0.28, 2.09, 0.11, 0.98, 0.43, 0.14, 0.12, 0.51, 0.05, 0.04, 0.35, 0.51, 0.4, 0.03, 0.03, 0.0], "other_optical_frequencies_cm-1": [59, 64, 91, 119, 146, 146, 148, 165, 169, 182, 215, 239, 249, 276, 276, 340, 350, 379, 403, 415, 441, 454, 486, 499, 503, 504, 757, 788, 814, 818, 864, 910, 934], "highest_polar_longitudinal_frequency_cm-1": 910}, "measured": ["Measured on BaTiGe3O9 (hexagonal, benitoite-like superstructure): refractive index 1.838 (single crystal, at 589 nm, in the basal plane, 298 K, quenched).", "Measured on BaTiGe3O9 (hexagonal, benitoite-like superstructure): refractive index 1.886 (single crystal, at 589 nm, along c, 298 K, quenched)."], "ground_state": {"method": "r²SCAN", "program": "dft", "energy_above_hull_meV_per_atom": 19, "magnetic_order": "none"}, "notes_on_the_results": {"notes": ["Of the 9.24 that the ions add to the mean permittivity, 2.09 comes from the vibration at 237 cm⁻¹ (kinetic energy 71% O and 23% Ti), 1.60 from that at 94 cm⁻¹ (72% Ba and 18% Ge) and 1.14 from that at 57 cm⁻¹ (73% Ba, 12% O and 11% Ge). The polar vibrations' mean frequency, weighted by what each adds and taken over inverse squares, is 121 cm⁻¹.", "The lowest optical vibration's kinetic energy is 73% Ba, 12% O and 11% Ge, and the highest one's 86% O and 14% Ge."]}, "run_times": {"this_property": ["r²SCAN DFPT Γ-point phonons, permittivity and Born charges with their ground state (28 atoms, 48 k-points, further k-points of its own for the field's response): 98 s on 16 vCPUs (AMD EPYC)."]}}